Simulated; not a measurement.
{"formula": "MnPS3", "space_group": "P-31m", "property": "electric field gradients and quadrupole couplings", "method": {"name": "r²SCAN+rVV10", "program": "dft", "known_error": "In our tests on 74 crystals, none a known magnet or with a U, 83 quadrupole couplings lay typically 10% from the measured ones, but small ones can be far off, and in four salts with nearly degenerate d orbitals Fe's Mössbauer splittings were mostly 1.6 to 3 times too large."}, "notes": ["The gradients are for atoms at rest. Vzz is the tensor's principal value of largest size. A coupling is the size of eQVzz/h, for the isotope's tabulated quadrupole moment Q (Stone, IAEA, INDC(NDS)-0833, 2021).", "The gradients are those of the magnetic state, whose order, uneven filling of the orbitals or slight distortion can give a site a gradient or an asymmetry that the structure's symmetry forbids. Where it makes a site's atoms differ, the largest is given. An NQR line leaves out the hyperfine field of that order, which would split it.", "The remaining notes are on the crystal's structure and ground state.", "Without a U, the gap in r²SCAN+rVV10 of a compound with moments on an open d shell can be several times too narrow.", "r²SCAN+rVV10 can choose the wrong magnetic order, or give one to a crystal that really has none."], "structure": {"cell": {"a": 6.029, "c": 6.502}, "sites": [["Mn", "2c", "1/3", "2/3", 0], ["P", "2e", 0, 0, 0.169], ["S", "6k", 0.3257, 0, 0.2486]], "relaxed_in": "r²SCAN+rVV10", "starting_structure": "a calculated one from the Open Quantum Materials Database"}, "values": {"sites": {"Mn": {"Vzz_1e21_V_per_m2": -1.29, "asymmetry": 0.0, "Vzz_axis": "along c", "isotope": "55Mn", "quadrupole_coupling_size_MHz": 10.3, "highest_NQR_line_MHz": 3.08}, "P": {"Vzz_1e21_V_per_m2": -1.06, "asymmetry": 0.0}, "S": {"Vzz_1e21_V_per_m2": 17.6, "asymmetry": 0.08, "isotope": "33S", "quadrupole_coupling_size_MHz": 29.5, "highest_NQR_line_MHz": 14.8}}}, "ground_state": {"method": "r²SCAN+rVV10", "program": "dft", "energy_above_hull_meV_per_atom": 0, "magnetic_order": "antiferromagnetic"}, "notes_on_the_results": {"notes": ["By Löwdin's projections, Mn's d orbitals hold 5.35 electrons, and dxy + dx²−y² − (dxz + dyz)/2 − dz² is −0.03, with z along the axis of Vzz. These counts move charge from anions to cations, so they compare only between sites with like neighbours, and to about 0.03 electron. A positive imbalance makes Vzz more positive, but uneven p orbitals, which aren't counted, often outweigh it."]}, "run_times": {"this_property": ["r²SCAN+rVV10 single point with electric field gradients (20 atoms, 108 k-points, spin-polarised): 15 s on 16 vCPUs (Intel Xeon).", "r²SCAN+rVV10 single point (20 atoms, 108 k-points, spin-polarised): 11 s on 16 vCPUs (AMD EPYC).", "Together these used 6.9 vCPU-minutes."]}}